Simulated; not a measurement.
{"formula": "SrIr2O6", "space_group": "P-31m", "property": "orbital make-up of the electronic states", "method": {"name": "r²SCAN, with Löwdin's projections of the states", "program": "our DFT code", "known_error": "In our tests on 61 crystals, our DFT code and VASP agreed within 0.05 eV on a centre and 1 point on a share nine times in ten, but another choice of orbitals often changes a share by 10 to 60% of itself, and typically moves a centre by 0.1 eV, or by 0.3 for an early metal's d and 0.7 for a metal's p."}, "notes": ["Our DFT code projects the states on free atoms' orbitals, made orthogonal by Löwdin's method, and our own script averages over energy, so counts and shares are approximate.", "A shell's centre is the mean energy of the middle 80% of its filled states, over all its element's atoms, and its marks are the means around their 10% and 90% points. Its count includes its share of the bonds, so a formally empty shell has one too.", "What a shell has below the lowest energy that is counted, as in the 2s bands of N, O and F, is left out, so its count can be short.", "Energies are from the valence-band top, and states are counted down to −12 eV. A shell may have gaps between its marks, so its centre is a mean and needn't be a level. Weight in a distant band can pull a mark far out, and the centre too.", "The shares of the highest filled and the lowest empty state are means over any states that are degenerate with them. Those within 0.3 eV can differ, since a flatter band nearby can outweigh that state.", "The rest of the states lies in shells that aren't named, such as most elements' outer s, or in no orbital, as between the atoms. Most metals' empty p shells aren't projected on, so their neighbours' counts and shares take in part of that weight.", "The empty d shell of Sr is projected on for the shares, and not for the counts.", "The d shell of Sr is wide enough to take in part of the neighbours' states, so its weight in the filled states can be too high.", "These states are calculated without spin–orbit coupling, which would split Ir 5d, and could mix or swap the make-up of the band edges.", "The remaining notes are on the crystal's structure and ground state.", "The ground state's two gaps alone don't show whether spin–orbit coupling has inverted the bands.", "With spin–orbit coupling a gap in r²SCAN is usually too narrow, unless the bands are inverted, so it needn't be nearer the real one than the gap without.", "The magnetic orders were compared without spin–orbit coupling, which is strong on Ir, and can change which is lowest.", "r²SCAN can choose the wrong magnetic order, or give one to a crystal that really has none."], "caution": "The crystal's structure or ground state is in some doubt; see the notes after the results.", "structure": {"cell": {"a": 5.246, "c": 5.305}, "sites": [["Sr", "1a", 0, 0, 0], ["Ir", "2d", "1/3", "2/3", 0.5], ["O", "6k", 0.3708, 0, 0.3025]], "relaxed_in": "r²SCAN", "starting_structure": "a calculated one, made by putting other elements into a structure from the Materials Project or the Crystallography Open Database and relaxing it with the learned potential PET-OMat"}, "values": {"filled_shells": {"Ir 5d": {"electrons_per_atom": 6.4, "centre_eV": -4.26, "lower_mark_eV": -7.4, "upper_mark_eV": -0.5}, "O 2p": {"electrons_per_atom": 4.9, "centre_eV": -4.17, "lower_mark_eV": -7.1, "upper_mark_eV": -1.4}}, "shares_within_0.3_eV_of_the_valence_band_top_percent": {"Ir 5d": 50, "O 2p": 46, "Sr 4d": 1, "the rest": 3}, "shares_within_0.3_eV_of_the_conduction_band_bottom_percent": {"Ir 5d": 55, "O 2p": 42, "Sr 4d": 2, "the rest": 2}, "shares_of_the_highest_filled_state_percent": {"O 2p": 48, "Ir 5d": 47, "Sr 4d": 2, "the rest": 2}, "shares_of_the_lowest_empty_state_percent": {"Ir 5d": 59, "O 2p": 38, "Sr 4d": 2, "the rest": 1}}, "ground_state": {"method": "r²SCAN", "program": "our DFT code", "energy_above_hull_meV_per_atom": 13, "magnetic_order": "antiferromagnetic", "kind_of_order_is_decided_in_this_method": false}, "notes_on_the_results": {"notes": ["The remaining notes are on the crystal's structure and ground state.", "The magnetic order is undecided, since the states that were compared may fill their orbitals differently.", "In its magnetic order, a distortion strains the crystal by up to 1.7% and shifts atoms by up to 0.04 Å, which is averaged out in the structure that is given.", "Without a U, the gap in r²SCAN of a compound with moments on an open d shell can be several times too narrow.", "By the formula's charges, its Ir has four 5d electrons, and in an octahedron spin–orbit coupling usually leaves such an ion with no moment (J = 0). So the real crystal may well have no moments on Ir, and no order of them. In our tests K₂OsBr₆ and Ba₂YIrO₆ kept their moments even with the coupling, though both are really non-magnetic (Warzanowski et al., doi:10.1103/PhysRevB.108.125120, 2023; and Hammerath et al., arXiv:1707.06027, 2017)."]}, "run_times": {"this_property": ["Our DFT code, r²SCAN single point with density of states, 2 runs (18 atoms, 144 k-points, 726-point k-mesh for the density of states, spin-polarised): 54 to 65 s each on 16 vCPUs (AMD EPYC).", "Of these, the runs added for the analysis of the shells used 14 vCPU-minutes.", "Of these, the runs added for the analysis of the band edges used 17 vCPU-minutes."]}}